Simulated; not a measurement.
{"formula": "Al2SiS", "space_group": "I-42d", "property": "vacancy", "of": {"defect": "S vacancy", "charge": 0}, "method": {"name": "r²SCAN supercell, relaxed in a fixed cell", "program": "dft", "known_error": "In 25 pure metals the vacancy's energy was 0.3 eV from the measured one on average and up to 1.1 eV off, and five vacancies other than O's in compounds with a gap were 0.2 to 1.1 eV too low; no alloy or metallic compound was checked, and of magnetic compounds only two oxides, whose O vacancies were 0.3 and 0.9 eV too high."}, "notes": ["It is in a supercell of 64 atoms that repeats every 11.1 Å.", "In the compound the chemical potential of S is at most its element's, and wherever it is lower, the vacancy costs less by as much.", "Only the neutral defect was calculated, though in a crystal with a gap a charged one may cost less.", "The remaining notes are on the crystal's structure and ground state.", "The gap in r²SCAN is typically 20 to 30% too narrow, by our tests."], "values": {"formation_energy_with_its_atom_put_in_its_element_eV": 4.31, "the_same_with_no_atom_moved_eV": 4.52, "element_as": "orthorhombic S₈ (space group Fddd)", "change_of_net_moment_muB": 0.0}, "structure": {"cell": {"a": 5.545, "c": 11.265}, "sites": [["Al", "8d", 0.2469, 0.25, 0.125], ["Si", "4a", 0, 0, 0], ["S", "4b", 0, 0, 0.5]], "relaxed_in": "r²SCAN", "starting_structure": "a calculated one from the Alexandria database"}, "ground_state": {"method": "r²SCAN", "program": "dft", "energy_above_hull_meV_per_atom": 77, "magnetic_order": "none"}, "notes_on_the_results": {"notes": ["Relaxing moves the nearest atoms: 4 Al by 0.20 Å inwards. The distances that shorten by 0.4 Å or more, to under 3.6 Å, are 2 Al–Al from 3.95 to 3.54 Å.", "The crystal's gap in r²SCAN is 1.42 eV, and the vacancy leaves no level deep in it, and no free electrons or holes. Its filled levels lie in the valence band or near it, so any electrons that it frees lie that low, which doesn't rule out a deep donor.", "A learned potential (PET-OMat) gave DFT its first guess, and found no other low minimum by pushing the atoms around this vacancy."]}, "run_times": {"this_property": ["The learned potential PET-OMat, relaxations of a supercell with a vacancy (63 atoms, 1 defect position): 29 s on 16 vCPUs (Intel Xeon).", "r²SCAN relaxation in a fixed cell, 2 runs (9 k-points): 12 s (64 atoms, 4 steps) and 44 s (63 atoms, 5 steps) on 16 vCPUs (Intel Xeon).", "r²SCAN single point, 4 runs (63 atoms): from 10 s (16 k-points) to 32 s (9 k-points, spin-polarised) on 16 vCPUs, summing to 64 s.", "r²SCAN single point, 2 runs (8 atoms): 8 s (72 k-points) and 9 s (128 k-points) on 4 vCPUs (Intel Xeon).", "Together these used 41 vCPU-minutes.", "Its runs, timed or not, include those on the perfect crystal, but not any shared ones behind its element's energy."]}}